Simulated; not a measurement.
{"conductor": "Ir (fcc)", "boundary": "Σ61 (954)[-111] symmetric tilt boundary", "disorientation_deg": 52.7, "series": ["The resistance of grain boundaries in Ir (fcc): symmetric tilt about [-111]", "The resistance of the Σ61 (954)[-111] symmetric tilt boundary in cubic conductors"], "method": "Landauer transmission at zero bias between two semi-infinite perfect crystals, from plane-wave PAW DFT in our DFT code, in r²SCAN, PBEsol, LAK (the meta-GGA of Lebeda, Aschebrock and Kümmel) and PBEsol+SOC (with spin–orbit coupling), all on one structure. The junction's potential comes from a slab of 274 atoms, with about 15 Å or more of each crystal, k-points that span 38 Å or more, a Gaussian smearing of 0.1 eV and no search for lower electronic states. Each crystal's potential comes from a bulk run of its own. The plane waves fade out smoothly around 570 eV in r²SCAN, 330 eV in PBEsol, 570 eV in LAK and 330 eV in PBEsol+SOC. The conductance per area, G, is averaged over the electrons' energies at 300 K, with the atoms at rest, and is summed over 292 inequivalent k-points in r²SCAN, which the program refined. With G₁ and G₂ the perfect crystals' ballistic conductances, the specific resistance is 1/G − (1/G₁ + 1/G₂)/2, a formula that takes the arriving electrons' directions to be randomised. 1 fΩ m² is 10⁻¹⁵ Ω m². In r²SCAN, PBEsol, LAK and PBEsol+SOC we left out the program's second self-consistent run, at 300 K and on refined k-points.", "structure_found_by": "The clean boundary is flat, ordered and at 0 K. 1,257 trials on interatomic potentials, ranked by the learned potential PET-MAD, proposed its forms. r²SCAN relaxed the best in a periodic bicrystal, whose boundaries are about 12 Å apart, and this is the lowest that ended soundly, or the simplest that ties with it. It was then set between two perfect crystals at r²SCAN's lattice, which were held at the offset of that bicrystal's grains, and r²SCAN relaxed the 18 Å between them again, in a slab with about 7 Å or more of each.", "tests": "On 15 ordered grain boundaries in 11 conductors, 25 Å of each crystal in the slab changed the resistance by at most 0.5%. Relaxing a region about 10 Å thicker around each of those boundaries changed its resistance by at most 2%. As a second code, SIESTA with TBtrans repeated 200 of our smaller ordered boundaries in PBEsol, on the same structures and by the same formula. Of those, 95 had a guest, and 183 were drawn at random. It gave no result on 2 more. Our DFT code's whole resistance differed from SIESTA's by a median 1.3%, and by at most 20%.", "lab_check": "This method missed its lab check. As a share of what measured polycrystals show for each boundary crossed, which is itself uncertain by up to twofold, the median resistance of clean coincidence boundaries was about 90% in Al, 20% in Cu and 20% in Ni. Against less certain measurements it was about 50% in Au and 80% in Mo. Aluminium's coherent twin resisted 9 times as much as in its one measurement, in each of two programs. Earlier studies by this method missed too, as real boundaries in bulk metals resisted more than the calculated ones.", "doubts": ["Some of these results are doubtful; see the notes after them."], "results": {"r²SCAN": {"specific_resistance_fOhm_m2": 0.595, "conductance_per_fOhm_m2": 0.9125, "perfect_crystal's_ballistic_conductance_per_fOhm_m2": 1.99, "percent_of_channels_reflected": 54.3, "program's_estimate_of_the_k_sum's_error_in_the_conductance_percent": 1.0}, "PBEsol": {"specific_resistance_fOhm_m2": 0.579, "conductance_per_fOhm_m2": 0.929, "perfect_crystal's_ballistic_conductance_per_fOhm_m2": 2.01, "percent_of_channels_reflected": 53.8, "program's_estimate_of_the_k_sum's_error_in_the_conductance_percent": 1.0}, "LAK": {"specific_resistance_fOhm_m2": 0.628, "conductance_per_fOhm_m2": 0.8797, "perfect_crystal's_ballistic_conductance_per_fOhm_m2": 1.96, "percent_of_channels_reflected": 55.2, "program's_estimate_of_the_k_sum's_error_in_the_conductance_percent": 1.0}, "PBEsol+SOC": {"specific_resistance_fOhm_m2": 0.615, "conductance_per_fOhm_m2": 0.8771, "perfect_crystal's_ballistic_conductance_per_fOhm_m2": 1.9, "percent_of_channels_reflected": 53.9, "program's_estimate_of_the_k_sum's_error_in_the_conductance_percent": 1.0}}, "range_across_methods_as_percent_of_their_mean": 8.0, "resistivity_that_one_such_boundary_across_a_line_every_10_nm_would_add_uOhm_cm": {"r²SCAN": 5.95, "PBEsol": 5.79, "LAK": 6.28, "PBEsol+SOC": 6.15}, "copper_calculated_likewise": {"boundary": "Σ61 (954)[-111] symmetric tilt boundary", "specific_resistance_fOhm_m2": {"r²SCAN": 0.133, "PBEsol": 0.133, "LAK": 0.139}, "this_boundary's_over_that": {"r²SCAN": 4.5, "PBEsol": 4.4, "LAK": 4.5}}, "the_boundary": {"about": "In r²SCAN, for the clean boundary in the periodic bicrystal. A bond joins atoms within 3.28 Å. An atom is disturbed if its neighbours lie, as a root mean square, over a tenth of the shortest bond from their places in either grain.", "lattice_constants_A": [3.845, 3.845, 3.845], "energy_J_m2": 1.529, "excess_volume_A3_per_A2": 0.29, "repeat's_area_A2": 81.6, "the_boundary's_plane_is": "a glide plane", "disturbed_atoms_per_nm2": 34.3, "net_bonds_missing_per_nm2": 24.5, "shortest_distances_A": {"bicrystal": {"Ir–Ir": 2.52}, "bulk": {"Ir–Ir": 2.72}}}, "its_electrons": {"method": "r²SCAN", "percent_reflected_at_0.15_eV_below_the_Fermi_level_at_it_and_0.15_eV_above": [54, 54, 54], "least_and_most_Bader_charge_e": {"between_the_crystals": {"Ir": [-0.03, 0.02]}, "in_the_lower_crystal": {"Ir": 0.0}}}, "structure": {"repeat_in_the_plane_A": [[6.6597, 0.0, 0.0], [-2.2199, 12.2598, 0.0]], "lower_crystal": {"fills_the_heights_below_A": 3.103, "vectors_A": [[6.6597, 0.0, 0.0], [-2.2199, 12.2598, 0.0], [0.0, -2.7132, 0.1741]], "atoms_A": [["Ir", 0.555, 7.487, 5.975]]}, "atoms_between_A": [["Ir", 2.769, 1.864, 3.194], ["Ir", 0.551, 11.407, 3.366], ["Ir", 0.555, 8.695, 3.541], ["Ir", 0.556, 5.993, 3.711], ["Ir", 0.547, 3.272, 3.886], ["Ir", 0.547, 0.547, 4.058], ["Ir", -1.666, 10.095, 4.233], ["Ir", 4.994, 7.397, 4.405], ["Ir", 4.986, 4.689, 4.567], ["Ir", 4.983, 1.953, 4.753], ["Ir", 2.769, 11.489, 4.935], ["Ir", 2.776, 8.785, 5.113], ["Ir", 2.775, 6.097, 5.303], ["Ir", 2.765, 3.382, 5.454], ["Ir", 2.764, 0.653, 5.632], ["Ir", 0.557, 10.197, 5.82], ["Ir", 0.551, 7.5, 5.99], ["Ir", 0.541, 4.798, 6.129], ["Ir", 0.541, 2.056, 6.293], ["Ir", -1.675, 11.583, 6.494], ["Ir", 4.996, 8.893, 6.697], ["Ir", 4.993, 6.201, 6.847], ["Ir", 4.984, 3.487, 6.973], ["Ir", 4.983, 0.738, 7.163], ["Ir", 2.78, 10.277, 7.39], ["Ir", 2.791, 7.602, 7.599], ["Ir", 2.781, 4.899, 7.726], ["Ir", 2.762, 2.17, 7.863], ["Ir", 0.546, 11.679, 8.074], ["Ir", 0.575, 9.0, 8.29], ["Ir", 0.564, 6.306, 8.393], ["Ir", 0.553, 3.584, 8.487], ["Ir", 0.557, 0.816, 8.713], ["Ir", -1.642, 10.381, 8.993], ["Ir", 5.003, 7.7, 9.201], ["Ir", 4.991, 5.007, 9.282], ["Ir", 4.974, 2.276, 9.366], ["Ir", 2.762, 11.774, 9.605], ["Ir", 2.792, 9.102, 9.927], ["Ir", 2.785, 6.402, 10.072], ["Ir", 2.792, 3.683, 10.136], ["Ir", 2.815, 0.942, 10.231], ["Ir", 0.617, 10.523, 10.687], ["Ir", 0.564, 7.79, 10.723], ["Ir", 0.551, 5.095, 10.758], ["Ir", 0.514, 2.4, 10.802], ["Ir", -1.82, 11.709, 11.235], ["Ir", -1.656, 9.168, 11.528], ["Ir", 5.03, 6.448, 11.567], ["Ir", 5.05, 3.727, 11.598], ["Ir", 5.065, 1.084, 11.636], ["Ir", 1.735, 1.084, 12.61], ["Ir", 1.72, 3.727, 12.648], ["Ir", 1.7, 6.448, 12.68], ["Ir", 1.674, 9.168, 12.719], ["Ir", 1.509, 11.709, 13.011], ["Ir", 3.844, 2.4, 13.445], ["Ir", 3.881, 5.095, 13.489], ["Ir", 3.893, 7.79, 13.524], ["Ir", 3.946, 10.523, 13.56], ["Ir", 6.144, 0.942, 14.016], ["Ir", -0.538, 3.683, 14.111], ["Ir", -0.544, 6.402, 14.174], ["Ir", -0.538, 9.102, 14.319], ["Ir", -0.568, 11.774, 14.642], ["Ir", 1.644, 2.276, 14.88], ["Ir", 1.661, 5.007, 14.965], ["Ir", 1.673, 7.7, 15.045], ["Ir", 1.688, 10.381, 15.253], ["Ir", 3.887, 0.816, 15.533], ["Ir", 3.883, 3.584, 15.759], ["Ir", 3.894, 6.306, 15.853], ["Ir", 3.905, 9.0, 15.956], ["Ir", 3.876, 11.679, 16.172], ["Ir", 6.092, 2.17, 16.383], ["Ir", -0.549, 4.899, 16.521], ["Ir", -0.538, 7.602, 16.648], ["Ir", -0.549, 10.277, 16.856], ["Ir", 1.653, 0.738, 17.083], ["Ir", 1.654, 3.487, 17.273], ["Ir", 1.663, 6.201, 17.4], ["Ir", 1.666, 8.893, 17.55], ["Ir", 1.655, 11.583, 17.753], ["Ir", 3.87, 2.056, 17.953], ["Ir", 3.871, 4.798, 18.117], ["Ir", 3.881, 7.5, 18.257], ["Ir", 3.887, 10.197, 18.426], ["Ir", 6.094, 0.653, 18.615], ["Ir", -0.565, 3.382, 18.792], ["Ir", -0.555, 6.097, 18.943], ["Ir", -0.554, 8.785, 19.133], ["Ir", -0.561, 11.489, 19.311], ["Ir", 1.653, 1.953, 19.493], ["Ir", 1.656, 4.689, 19.679], ["Ir", 1.665, 7.397, 19.841], ["Ir", 1.664, 10.095, 20.014], ["Ir", 3.877, 0.547, 20.188], ["Ir", 3.877, 3.272, 20.36], ["Ir", 3.886, 5.993, 20.536], ["Ir", 3.884, 8.695, 20.705], ["Ir", 3.88, 11.407, 20.88], ["Ir", 6.099, 1.864, 21.053]], "upper_crystal": {"fills_the_heights_above_A": 21.144, "vectors_A": [[-6.6597, 0.0, 0.0], [2.2199, -12.2598, 0.0], [0.0, 2.7132, 0.1741]], "atoms_A": [["Ir", 3.885, 4.773, 18.098]]}}, "notes_on_the_results": {"doubts": ["In the transmission's longer slab r²SCAN leaves a force of 0.12 eV/Å on a relaxed atom."]}, "run_times": ["r²SCAN relaxation between two leads, in our DFT code (182 atoms): 404 s on 32 vCPUs (AMD EPYC).", "r²SCAN transmission in our DFT code, in which at least one calculation stopped for want of memory: 1,678 s on 32 vCPUs (Intel Xeon).", "r²SCAN transmission in our DFT code (274 atoms): 481 s on one H100.", "PBEsol transmission in our DFT code (274 atoms): 6,630 s on 32 vCPUs (Intel Xeon).", "LAK transmission in our DFT code, in which at least one calculation stopped for want of memory (274 atoms): 1,461 s on 32 vCPUs (Intel Xeon).", "LAK transmission in our DFT code (274 atoms): 488 s on one H100.", "PBEsol+SOC transmission in our DFT code (274 atoms): 2,418 s on one H100."]}